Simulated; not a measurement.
{"formula": "La3ON2", "space_group": "Immm", "property": "orbital make-up of the electronic states", "method": {"name": "r²SCAN, with Löwdin's projections of the states", "program": "our DFT code", "known_error": "In our tests on 61 crystals, our DFT code and VASP agreed within 0.05 eV on a centre and 1 point on a share nine times in ten, but another choice of orbitals often changes a share by 10 to 60% of itself, and typically moves a centre by 0.1 eV, or by 0.3 for an early metal's d and 0.7 for a metal's p."}, "notes": ["Our DFT code projects the states on free atoms' orbitals, made orthogonal by Löwdin's method, and our own script averages over energy, so counts and shares are approximate.", "A shell's centre is the mean energy of the middle 80% of its filled states, over all its element's atoms, and its marks are the means around their 10% and 90% points. Its count includes its share of the bonds, so a formally empty shell has one too.", "What a shell has below the lowest energy that is counted, as in the 2s bands of N, O and F, is left out, so its count can be short.", "Energies are from the Fermi level, and states are counted down to −12 eV. A shell may have gaps between its marks, so its centre is a mean and needn't be a level. Weight in a distant band can pull a mark far out, and the centre too.", "Densities of states are of both spins, and are converged to about 5%, except beside narrow peaks and in dips. Those at the Fermi level are averaged over about 0.1 eV, so beside a steep edge they take in its tail.", "The rest of the states lies in shells that aren't named, such as most elements' outer s, or in no orbital, as between the atoms. Most metals' empty p shells aren't projected on, so their neighbours' counts and shares take in part of that weight.", "The d shell of La is wide enough to take in part of the neighbours' states, so its weight in the filled states and at the Fermi level can be too high.", "The f shell of La is empty in the free atom, so its count is mixed in from other states, and its weight in the filled states and at the Fermi level depends much on the projection."], "structure": {"cell": {"a": 3.707, "b": 5.253, "c": 11.127}, "sites": [["La", "2a", 0, 0, 0], ["La", "4i", 0, 0, 0.33], ["O", "2d", 0.5, 0, 0.5], ["N", "4j", 0.5, 0, 0.1683]], "relaxed_in": "r²SCAN", "starting_structure": "a calculated one from the Alexandria database"}, "values": {"filled_shells": {"La 5d": {"electrons_per_atom": 1.5, "centre_eV": -2.84, "lower_mark_eV": -4.9, "upper_mark_eV": -0.5}, "La 4f": {"electrons_per_atom": 0.2, "centre_eV": -2.66, "lower_mark_eV": -4.6, "upper_mark_eV": -0.8}, "O 2p": {"electrons_per_atom": 4.8, "centre_eV": -4.73, "lower_mark_eV": -5.1, "upper_mark_eV": -3.7}, "N 2p": {"electrons_per_atom": 4.0, "centre_eV": -2.68, "lower_mark_eV": -3.5, "upper_mark_eV": -2.0}}, "states_at_the_fermi_level_per_eV_per_atom": 0.24, "mean_states_per_eV_per_atom_in_ranges_from_the_fermi_level": {"−1.5 to 0 eV": 0.11, "−0.3 to 0 eV": 0.21, "0 to 0.3 eV": 0.27, "0 to 1.5 eV": 0.41}, "shares_at_the_fermi_level_percent": {"La 5d": 78, "La 4f": 12, "N 2p": 7, "O 2p": 2, "the rest": 1}, "states_at_the_fermi_level_per_eV_per_atom_of_its_element": {"La 5d": 0.37, "La 4f": 0.056, "O 2p": 0.025, "N 2p": 0.048}}, "ground_state": {"method": "r²SCAN", "program": "our DFT code", "energy_above_hull_meV_per_atom": 0, "magnetic_order": "none"}, "notes_on_the_results": {"notes": ["Within 1.5 eV of the Fermi level the density of states, per eV and atom and averaged over about 0.1 eV, is highest (0.59) at +1.05 eV. Within 1.5 eV of the Fermi level it is lowest (0.005) at −1.35 eV."]}, "run_times": {"this_property": ["Our DFT code, r²SCAN single point with density of states (6 atoms, 10×10×10 k-mesh, 19×19×19 k-mesh for the density of states): 25 s on 16 vCPUs (AMD EPYC)."]}}